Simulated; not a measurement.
{"formula": "Nb4W5Mo", "space_group": "P4/mmm", "property": "orbital make-up of the electronic states", "method": {"name": "r²SCAN, with Löwdin's projections of the states", "program": "our DFT code", "known_error": "In our tests on 61 crystals, our DFT code and VASP agreed within 0.05 eV on a centre and 1 point on a share nine times in ten, but another choice of orbitals often changes a share by 10 to 60% of itself, and typically moves a centre by 0.1 eV, or by 0.3 for an early metal's d and 0.7 for a metal's p."}, "notes": ["Our DFT code projects the states on free atoms' orbitals, made orthogonal by Löwdin's method, and our own script averages over energy, so counts and shares are approximate.", "A shell's centre is the mean energy of the middle 80% of its filled states, over all its element's atoms, and its marks are the means around their 10% and 90% points. Its count includes its share of the bonds, so a formally empty shell has one too.", "Energies are from the Fermi level, and states are counted down to −17 eV. A shell may have gaps between its marks, so its centre is a mean and needn't be a level. Weight in a distant band can pull a mark far out, and the centre too.", "Densities of states are of both spins, and are converged to about 5%, except beside narrow peaks and in dips. Those at the Fermi level are averaged over about 0.1 eV, so beside a steep edge they take in its tail.", "The rest of the states lies in shells that aren't named, such as most elements' outer s, or in no orbital, as between the atoms. Most metals' empty p shells aren't projected on, so their neighbours' counts and shares take in part of that weight.", "These states are calculated without spin–orbit coupling, which would split W 5d."], "structure": {"cell": {"a": 3.211, "c": 16.1}, "sites": [["Nb", "2g", 0, 0, 0.1008], ["Nb", "2g", 0, 0, 0.3017], ["W", "1c", 0.5, 0.5, 0], ["W", "2h", 0.5, 0.5, 0.202], ["W", "2h", 0.5, 0.5, 0.4037], ["Mo", "1b", 0, 0, 0.5]], "relaxed_in": "r²SCAN", "starting_structure": "a calculated one from the Alexandria database"}, "values": {"filled_shells": {"Nb 4d": {"electrons_per_atom": 4.3, "centre_eV": -2.21, "lower_mark_eV": -4.3, "upper_mark_eV": -0.6}, "W 5d": {"electrons_per_atom": 4.9, "centre_eV": -2.19, "lower_mark_eV": -4.1, "upper_mark_eV": -0.6}, "Mo 4d": {"electrons_per_atom": 5.2, "centre_eV": -2.7, "lower_mark_eV": -4.7, "upper_mark_eV": -0.9}}, "states_at_the_fermi_level_per_eV_per_atom": 0.44, "mean_states_per_eV_per_atom_in_ranges_from_the_fermi_level": {"−1.5 to 0 eV": 1.16, "−0.3 to 0 eV": 0.61, "0 to 0.3 eV": 0.44, "0 to 1.5 eV": 0.47}, "shares_at_the_fermi_level_percent": {"W 5d": 44, "Nb 4d": 29, "Mo 4d": 5, "the rest": 21}, "states_at_the_fermi_level_per_eV_per_atom_of_its_element": {"Nb 4d": 0.32, "W 5d": 0.39, "Mo 4d": 0.23}}, "ground_state": {"method": "r²SCAN", "program": "our DFT code", "energy_above_hull_meV_per_atom": 31, "magnetic_order": "none"}, "notes_on_the_results": {"notes": ["Within 1.5 eV of the Fermi level the density of states, per eV and atom and averaged over about 0.1 eV, is highest (1.66) at −1.00 eV. It stays above half of that from −2.83 to −0.33 eV, which reaches beyond those 1.5 eV. Within 1.5 eV of the Fermi level it is lowest (0.35) at +0.50 eV."]}, "run_times": {"this_property": ["Our DFT code, r²SCAN single point with density of states (10 atoms, 363 k-points, 1,600-point k-mesh for the density of states): 17 s on 16 vCPUs (AMD EPYC)."]}}